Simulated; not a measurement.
{"formula": "Cd0.35Zn0.65SnAs2", "space_group": "I-42d", "property": "random alloy", "of": {"alloy": "Cd1-xZnxSnAs2", "x": 0.65}, "method": {"name": "r²SCAN+rVV10 on a special quasirandom cell of 80 atoms, at 0 K and without the entropy of mixing; the gap is HSE06's without spin–orbit coupling, self-consistent on one k-point, plus what a dense mesh adds in the end members, and with degenerate band edges averaged", "program": "The DFT code, and icet 4.0 for the arrangement", "known_error": "In our tests on 14 alloys of tetrahedral semiconductors, the gap (with spin–orbit coupling, where that was calculated) was on average 0.2 eV narrower than the measured one (mostly at low temperature); outside the nitrides the bowing was on average 0.1 eV off, and usually too small; and six alloys' interaction parameters lay on average 0.03 eV from those fitted to phase diagrams, usually above."}, "notes": ["The distances are means over each shared site's 4 nearest atoms."], "values": {"band_gap_eV": 0.57, "band_gap_with_spin_orbit_eV": 0.49, "gap_type": "direct", "valence_top_at": "Γ", "conduction_bottom_at": "Γ", "bowing_at_this_x_eV": 0.11, "end_members_gaps_in_this_structure_eV": {"CdSnAs2": 0.27, "ZnSnAs2": 0.76}, "mixing_energy_meV_per_atom": 5.8, "interaction_parameter_eV_per_shared_site": 0.103, "formation_energy_eV_per_atom": -0.219, "density_g_per_cm3": 5.6, "volume_Å3_per_atom": 25.99, "volume_above_vegards_law_percent": 0.0, "mean_nearest_neighbour_distances_Å": {"Cd–As": 2.62, "Zn–As": 2.47}}, "structure": {"cell": {"a": 5.93, "c": 11.827}, "sites": [[{"Cd": 0.35, "Zn": 0.65}, "4a", 0, 0, 0], ["Sn", "4b", 0, 0, 0.5], ["As", "8d", 0.236, 0.25, 0.125]], "relaxed_in": "r²SCAN+rVV10", "starting_structure": "one between the relaxed CdSnAs2 and ZnSnAs2, both begun in the structure of CdSnAs2, which is a calculated one from the Materials Project"}, "ground_state": {"method": "r²SCAN+rVV10", "program": "dft", "energy_above_hull_meV_per_atom": 6}, "notes_on_the_results": {"notes": ["The gap with spin–orbit coupling is HSE06's, less the 0.08 eV that the coupling takes from r²SCAN+rVV10's gap in this cell.", "The structure is the supercell's average, in CdSnAs2's symmetry, and the atoms lie up to 0.17 Å from its sites. A learned potential took the relaxation's first steps, and DFT finished it.", "The formation energy is relative to hcp Cd, hcp Zn, grey Sn and grey As."]}, "run_times": {"this_property": ["r²SCAN+rVV10 single point, 4 runs (8 atoms): from 13 s (36 k-points, spin-polarised) to 29 s (432 k-points) on 4 vCPUs (Intel Xeon), summing to 80 s.", "r²SCAN+rVV10 relaxation (8 atoms, 75 k-points, 5 steps): 15 s on 4 vCPUs (Intel Xeon).", "r²SCAN+rVV10 relaxation (8 atoms, 200 k-points, 3 steps): 16 s on 16 vCPUs (Intel Xeon).", "r²SCAN+rVV10 single point with band energies, 2 runs (8 atoms, 200 k-points): 14 s (bands at 112 k-points) and 22 s (bands at 301 k-points) on 16 vCPUs (Intel Xeon).", "r²SCAN+rVV10 single point with band energies, 5 runs: from 5 s (8 atoms, 10 k-points, bands at 4 k-points) to 6.2 min (80 atoms, 1 k-point, bands at 5 k-points) on 4 vCPUs (Intel Xeon), summing to 6.8 min.", "r²SCAN+rVV10 single point with density of states (8 atoms, 75 k-points, 600-point k-mesh for the density of states): 29 s on 4 vCPUs (Intel Xeon).", "r²SCAN+rVV10+SOC single point with density of states (8 atoms, 75 k-points, 600-point k-mesh for the density of states): 40 s on 16 vCPUs (AMD EPYC).", "r²SCAN+rVV10+SOC single point with band energies, 2 runs: 23 s (8 atoms, 75 k-points, bands at 9 k-points) and 88 s (80 atoms, 1 k-point, bands at 1 k-point) on 16 vCPUs (Intel Xeon).", "r²SCAN+rVV10+SOC single point with band energies, 2 runs (8 atoms, 10 k-points, bands at 4 k-points): 12 to 22 s each on 4 vCPUs (Intel Xeon).", "The learned potential PET-MAD, first guess at the structure, which DFT may not use (8 atoms): 13 s on 4 vCPUs (AMD EPYC).", "r²SCAN+rVV10 single point, 9 runs (8 atoms): from 6 s (75 k-points, light settings) to 16 s (80 k-points) on 4 vCPUs (AMD EPYC), summing to 1.8 min.", "r²SCAN+rVV10 relaxation, 2 runs (8 atoms, 5 steps): 11 s (75 k-points) and 13 s (5×5×5 k-mesh) on 4 vCPUs (AMD EPYC).", "r²SCAN+rVV10 relaxation (80 atoms, 2×2×2 k-mesh, 4 steps): 2.0 min on 16 vCPUs (AMD EPYC).", "r²SCAN+rVV10 single point with band energies, 2 runs (8 atoms, 147 k-points): 8 s (bands at 3 k-points) and 20 s (bands at 70 k-points) on 4 vCPUs (AMD EPYC).", "The learned potential PET-MAD, relaxations of the shaken end members, with the choice of their supercell (80 atoms): 66 s on 4 vCPUs (AMD EPYC).", "HSE06 single point with band energies, 4 runs (8 atoms, bands at 4 k-points): from 79 s (75 k-points) to 2.1 min (10 k-points) on 4 vCPUs (Intel Xeon), summing to 7.3 min.", "icet and the learned potential PET-MAD, search for a special quasirandom structure, and its relaxation to start DFT from (80 atoms): 87 s on 4 vCPUs (AMD EPYC).", "HSE06 single point with unfolded bands (80 atoms, 1 k-point, bands at 1 k-point): 14 min on 32 vCPUs (AMD EPYC).", "HSE06 single point with unfolded bands (80 atoms, 1 k-point, bands at 1 k-point): 7.5 min on 60 vCPUs (Intel Xeon).", "Together these used 18 vCPU-hours.", "Of these, the runs added for a random alloy's supercell (methods run: r²SCAN+rVV10, a learned potential, HSE06, r²SCAN+rVV10+SOC) used 17 vCPU-hours.", "A calculation may also rest on runs that weren't added for it.", "Its runs, timed or not, include those on its pure end members."]}}